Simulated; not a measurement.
{"property": "XPS core-level shifts at a defect", "host": "zinc-blende InP", "formula": "InP", "space_group": "F-43m", "defect": "Cd on a site of In next to Se on a site of P", "symbol": "Cd_In–Se_P(0)", "charge": 0, "series": ["Core-level shifts of Cd in zinc-blende InP", "Core-level shifts of Se in zinc-blende InP", "Core-level shifts of the host's atoms around a guest on a site of In next to Se on a site of P in zinc-blende InP"], "method": "Every value is calculated by DFT, and not measured, in the plane-wave PAW program VASP 6.6.1. The cell has 216 sites, on a lattice from r²SCAN in our DFT code, with one mean-value k-point, a cutoff of 320 eV and the PAW files Cd, In, P_GW and Se_GW. The In that gets a hole has In_d instead, whose d shell is in the valence, both with the hole and without, but not in the relaxation or the table of atoms. The start is the lowest state of this charge in an earlier search of many sites, shapes and spins, in r²SCAN and HSE06. Its relaxation is in the meta-GGA r²SCAN, as a closed shell. That state's bonds, charges and core levels are used to choose at most three atoms, within 5.5 Å of the defect. On that structure, r²SCAN, the screened hybrid HSE06 and the GGA PBEsol give each one's binding energy as the difference of two total energies (ΔSCF), without and with a whole core hole. Its electron leaves the cell, the valence electrons relax, and the atoms and the other core electrons are held. The hole has no spin, and there is no spin–orbit coupling. Such an energy holds a constant of the PAW file, so only its shift is given, from a reference in the same supercell. Our own code aligns each cell with the perfect one by its far atoms' core levels, and takes out the potential of a charged defect's images, as Kumagai and Oba's point charges (Phys. Rev. B 89, 195205) in the crystal's calculated static permittivity. Bader charges are from critic2, with the smooth valence density summed in the whole density's basins, so they can differ from all-electron ones. The warm-ups start from neutral atoms' density, which in a charged cell draws a harmless warning from VASP's mixer (BRMIX).", "definitions": "A positive shift is to a higher binding energy. It's that between two peaks of one sample, with one Fermi level, in the limit of few defects. A defect that moves the Fermi level also moves all the peaks together, which isn't counted. A charged defect's own potential is counted, with no screening by free carriers or by a nearby defect of the other sign. The initial-state part is from the Kohn–Sham core level in the ground state, and the screening part is the rest, which is negative where the electrons screen the hole better than at the reference. The final state is the one that an SCF with a closed shell reached, and there are no satellites, widths or intensities. Few atoms lie beside a dilute defect, so a shift doesn't show that its peak could be seen. A small v is a vacancy.", "lab_check": "This method missed its lab check, whose mark was a mean miss of 25%. On 36 shifts of a host's atom with one or two known bonds changed, r²SCAN's mean miss was 0.63 eV, or 56% of the measured shifts' mean size (59% in HSE06 and 52% in PBEsol). Of the 34 that were measured at 0.3 eV or more, it gave 33 the right sign and 1 almost no shift, but it gave the smaller shift of Si–H in silicon the wrong sign. All are lines of O, C, Si, Ge or As, so no metal's line was checked, and none was measured at a lone defect in a bulk crystal. They are of the same bond at a surface, at an interface or in a film, where its strain, screening and charge differ. Our shift was too large in 13 of the 14 where our defect was charged (mostly O–H), and too small in 15 of the 22 where it was neutral. On 6 shifts between two forms of a guest, mostly in heavily doped or implanted samples, r²SCAN's mean miss was 2.55 eV (89%), with every sign right. Most of that miss is from two shifts in SiO₂ between forms of opposite charge, which it made about 2.5 times too large.", "known_error": "In our tests in r²SCAN, a cell about twice as large moved 35 shifts at 16 charged defects by a mean 0.02 eV (1.5% of their mean size) and at most 0.08, and 12 shifts at 6 neutral ones by a mean 0.04 eV (6%) and at most 0.15, at a deep defect in silicon. A cutoff of 600 eV with harder PAW files for the light elements moved 20 shifts by a mean 0.01 eV (0.7%). Like atoms' core levels in the perfect cells differ by up to 0.04 eV, and mostly by under 0.01, so a shift of under 0.1 eV means little. Searching 61 defects again, with three times the random moves, found a lower state at 7 of their 183 stable charges (4%).", "notes": ["With one k-point, atoms that should be alike beside a deep defect in silicon can differ in their places and shifts, and the most shifted of them is the one given. This host's narrow gap probably gives it the same error."], "lines": [{"line": "Cd 3d", "atom": "Cd1", "which": "the defect's own Cd", "neighbours_in_r²SCAN": "3 P at 2.52 Å and 1 Se at 2.77 Å", "Bader_charge_in_r²SCAN_e": 0.62, "against": "the line of Cd_In(-1) in the same crystal", "shift_eV": {"r²SCAN": 0.5, "HSE06": 0.52, "PBEsol": 0.46}, "agreement_between_methods": "The three methods agree on the sign. They span 0.06 eV, or 12% of their mean size.", "parts_in_r²SCAN_eV": {"initial_state": 0.43, "screening": 0.07}, "alignment_and_images_included_in_r²SCAN_eV": 0.18, "reference_sites_in_r²SCAN": [{"neighbours": "4 P at 2.55 Å", "Bader_charge_e": 0.6}]}, {"line": "Se 3d", "atom": "Se2", "which": "the defect's own Se", "neighbours_in_r²SCAN": "3 In at 2.68 Å and 1 Cd at 2.77 Å", "Bader_charge_in_r²SCAN_e": -0.77, "against": "the line of Se_P(+1) in the same crystal", "shift_eV": {"r²SCAN": -0.43, "HSE06": -0.44, "PBEsol": -0.4}, "agreement_between_methods": "The three methods agree on the sign. They span 0.04 eV, or 9% of their mean size.", "parts_in_r²SCAN_eV": {"initial_state": -0.47, "screening": 0.04}, "alignment_and_images_included_in_r²SCAN_eV": -0.19, "reference_sites_in_r²SCAN": [{"neighbours": "4 In at 2.72 to 2.73 Å", "Bader_charge_e": -0.77}]}, {"line": "In 3d", "atom": "In7", "which": "the In whose bonds the defect changes most, or one of several such, which is on or near a site of its own, 2.7 Å from the nearest part of the defect", "neighbours_in_r²SCAN": "3 P at 2.54 Å and 1 Se at 2.68 Å", "Bader_charge_in_r²SCAN_e": 0.85, "against": "the line of In in the perfect crystal", "shift_eV": {"r²SCAN": 0.28, "HSE06": 0.29, "PBEsol": 0.24}, "agreement_between_methods": "The three methods agree on the sign. They span 0.05 eV, or 19% of their mean size.", "parts_in_r²SCAN_eV": {"initial_state": 0.24, "screening": 0.04}, "alignment_and_images_included_in_r²SCAN_eV": -0.01, "reference_sites_in_r²SCAN": [{"neighbours": "4 P at 2.56 Å", "Bader_charge_e": 0.82}]}], "structure_in_r²SCAN": {"shape": "One Cd lies on a 4-fold site of In, with 3 P at 2.52 Å and 1 Se at 2.77 Å. One Se lies on a 4-fold site of P, with 3 In at 2.68 Å and 1 Cd at 2.77 Å. Those two atoms are 2.77 Å apart.", "largest_force_eV_per_Å": 0.03, "triplet_above_the_closed_shell_at_this_structure_and_k_point_eV": 1.69, "nearest_and_most_shifted_atoms": {"columns": "atom, x, y and z (Å from the defect's middle), Bader charge (e), and initial-state shift (eV; Cd 3d, In 3d, P 2p and Se 3d) from its own site in the perfect crystal, or for one of the defect's own atoms from its reference. The initial-state shifts of In are rough here, with the d shell frozen, which has moved them by up to 0.6 eV, or more than their size", "rows": ["Cd1 0.799 0.799 -0.799 +0.62 +0.43", "Se2 -0.799 -0.799 0.800 -0.77 -0.47", "P3 -0.800 2.173 -2.173 -0.81 -0.26", "P4 2.173 2.174 0.800 -0.81 -0.27", "P5 2.173 -0.800 -2.174 -0.81 -0.27", "In6 0.762 -2.341 2.341 +0.85 +0.32", "In7 -2.341 -2.340 -0.762 +0.85 +0.32", "In8 -2.341 0.763 2.341 +0.85 +0.32", "In9 0.668 3.641 -3.641 +0.82 -0.11", "In10 3.641 0.667 -3.641 +0.82 -0.11", "In11 3.641 3.641 -0.667 +0.82 -0.11", "In12 3.655 -2.247 -0.720 +0.82 -0.08", "In13 3.655 0.720 2.248 +0.82 -0.08", "In14 -2.248 3.656 -0.720 +0.82 -0.08", "In15 -2.248 0.720 -3.656 +0.82 -0.08", "In16 0.720 3.656 2.248 +0.82 -0.08"]}, "references": {"Cd_In(-1)": "One Cd lies on a 4-fold site of In, with 4 P at 2.55 Å.", "Se_P(+1)": "One Se lies on a 4-fold site of P, with 4 In at 2.72 to 2.73 Å."}, "primitive_cell_Å": ["2.9534 -2.9534 0.0000", "-2.9534 0.0000 -2.9533", "2.9534 2.9534 0.0000"], "supercell_matrix": [[-3, -6, -3], [-3, 0, 3], [-3, 0, -3]], "nearest_image_Å": 17.7}, "run_times": ["r²SCAN relaxation in VASP, with core levels and a triplet's single point, 3 runs (216 atoms): 994 to 1,440 s each on 16 vCPUs (AMD EPYC, Intel Xeon).", "r²SCAN relaxation of the perfect cell in VASP, with core levels (216 atoms): 286 s on 16 vCPUs (Intel Xeon).", "r²SCAN single point in VASP, and its Bader charges in critic2, 4 runs (216 atoms): 283 to 560 s each on 16 vCPUs (AMD EPYC, Intel Xeon).", "r²SCAN single points without a core hole and with each, in VASP, from a semilocal warm-up, 6 runs (216 atoms): 763 to 1,429 s each on 16 vCPUs (AMD EPYC, Intel Xeon).", "HSE06 single point without a core hole, in VASP, from a semilocal warm-up, 6 runs (216 atoms): 1,783 to 2,908 s each on 16 vCPUs (AMD EPYC, Intel Xeon).", "HSE06 single point with a core hole, in VASP, from a semilocal warm-up, 7 runs (216 atoms): 1,462 to 2,738 s each on 16 vCPUs (AMD EPYC, Intel Xeon).", "PBEsol single points without a core hole and with each, in VASP, from a semilocal warm-up, 6 runs (216 atoms): 291 to 1,193 s each on 16 vCPUs (AMD EPYC, Intel Xeon).", "PBEsol single point without a core hole, in VASP, from a semilocal warm-up (216 atoms): 126 s on 16 vCPUs (Intel Xeon)."]}